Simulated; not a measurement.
{"formula": "Ba2CuHgO4", "space_group": "P4/mmm", "property": "electric field gradients and quadrupole couplings", "method": {"name": "r²SCAN+U (U = 3 eV on Cu)", "program": "dft", "known_error": "These runs use the DFT code's usual PAW data, as the ground state did."}, "notes": ["The gradients are for atoms at rest. Vzz is the tensor's principal value of largest size. A coupling is the size of eQVzz/h, for the isotope's tabulated quadrupole moment Q (Stone, IAEA, INDC(NDS)-0833, 2021). A site's number counts its element's sites in the structure's order.", "Spin–orbit coupling is left out, which can move the gradients at and beside Hg. In our tests it moved some heavy elements' by next to nothing, and Bi's in Bi₂Se₃ by over half.", "We haven't compared a gradient at Hg with measurement, so the known error doesn't cover it.", "The gradients are those of the magnetic state, whose order, uneven filling of the orbitals or slight distortion can give a site a gradient or an asymmetry that the structure's symmetry forbids. Where it makes a site's atoms differ, the largest is given. An NQR line leaves out the hyperfine field of that order, which would split it.", "The remaining notes are on the crystal's structure and ground state.", "In our tests on ten oxides and oxychlorides of divalent Cu, the gap in r²SCAN with a U missed measured ones by 0.4 eV on average, and was from 1.0 too narrow to 0.4 too wide.", "r²SCAN+U can choose the wrong magnetic order, or give one to a crystal that really has none."], "caution": "The crystal's structure or ground state is in some doubt; see the notes after the results.", "structure": {"cell": {"a": 3.9, "c": 9.603}, "sites": [["Ba", "2g", 0, 0, 0.1956], ["Cu", "1c", 0.5, 0.5, 0], ["Hg", "1d", 0.5, 0.5, 0.5], ["O", "2f", 0, 0.5, 0], ["O", "2h", 0.5, 0.5, 0.2944]], "relaxed_in": "r²SCAN+U (U = 3 eV on Cu)", "starting_structure": "a calculated one from the Materials Project"}, "values": {"sites": {"Ba": {"Vzz_1e21_V_per_m2": 5.01, "asymmetry": 0.0, "isotope": "137Ba", "quadrupole_coupling_size_MHz": 28.6, "highest_NQR_line_MHz": 14.3}, "Cu": {"Vzz_1e21_V_per_m2": -5.74, "asymmetry": 0.0, "isotope": "63Cu", "quadrupole_coupling_size_MHz": 30.6, "highest_NQR_line_MHz": 15.3}, "Hg": {"Vzz_1e21_V_per_m2": -78.9, "asymmetry": 0.0, "Vzz_axis": "along c (towards a neighbouring O)", "isotope": "201Hg", "quadrupole_coupling_size_MHz": 739, "highest_NQR_line_MHz": 369}, "O1": {"Vzz_1e21_V_per_m2": 10.8, "asymmetry": 0.43, "isotope": "17O", "quadrupole_coupling_size_MHz": 6.69, "highest_NQR_line_MHz": 1.94}, "O2": {"Vzz_1e21_V_per_m2": 14.2, "asymmetry": 0.0, "isotope": "17O", "quadrupole_coupling_size_MHz": 8.81, "highest_NQR_line_MHz": 2.64}}}, "ground_state": {"method": "r²SCAN+U", "program": "dft", "energy_above_hull_meV_per_atom": 0, "magnetic_order": "antiferromagnetic"}, "notes_on_the_results": {"notes": ["The remaining notes are on the crystal's structure and ground state.", "The electrons with a U may settle in several states, and this is the lowest that a search found in this cell."]}, "run_times": {"this_property": ["r²SCAN+U single point with electric field gradients (16 atoms, 147 k-points, spin-polarised): 74 s on 4 vCPUs (Intel Xeon)."]}}